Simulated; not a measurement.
{"formula": "Na3PaV2Te6", "space_group": "C2/m", "property": "a calculation that gave no result", "of": {"calculation": "a fit to the energies of spin orders", "settings": {"transition": "Curie"}}, "method": {"name": "a fit to the energies of spin orders, for the crystal as relaxed in r²SCAN+rVV10", "program": "The DFT code for the ground state"}, "notes": ["The remaining notes are on the crystal's structure and ground state.", "Few compounds of Pa have been made, so a missing competing phase is likelier than usual.", "A partly filled 5f shell has several states in r²SCAN, and a calculation can end in one that is up to 0.1 eV per atom above the lowest, with another gap and another ranking of the magnetic orders.", "With moments on an open 5f shell, the gap in r²SCAN+rVV10 was typically one to two thirds of HSE06's in our tests, both without spin–orbit coupling, which may narrow them.", "r²SCAN+rVV10 can choose the wrong magnetic order, or give one to a crystal that really has none."], "caution": "Some of these results are doubtful; see the notes after them.", "structure": {"cell": {"a": 7.199, "b": 12.452, "c": 7.867, "beta": 107.81}, "sites": [["Na", "2a", 0, 0, 0], ["Na", "4g", 0, 0.3397, 0], ["Pa", "2d", 0, 0.5, 0.5], ["V", "4h", 0, 0.1673, 0.5], ["Te", "4i", 0.2227, 0, 0.7197], ["Te", "8j", 0.2491, 0.325, 0.7216]], "relaxed_in": "r²SCAN+rVV10", "starting_structure": "a calculated one from the Alexandria database"}, "ground_state": {"method": "r²SCAN+rVV10", "program": "dft", "energy_above_hull_meV_per_atom": 0, "magnetic_order": "ferromagnetic", "kind_of_order_is_decided_in_this_method": false}, "notes_on_the_results": {"notes": ["Those differ slightly, which adds to the error of any difference between the runs, and can by itself fail a check.", "The calculation in r²SCAN+rVV10 gave no ordering temperature. The couplings were to be fitted to the energies of collinear orders. 15 runs were made, in cells of up to 24 atoms, of which 11 are left out, for moments that changed their sizes or directions. The k-meshes have 30 to 63 points. That leaves too few to fix the couplings, so there are no values. Spins that turn over or change size with their order don't follow a Heisenberg model.", "The remaining notes are on the crystal's structure and ground state.", "The ground state's moments on protactinium are the spins alone, without the orbital moments that spin–orbit coupling brings. The real moments on protactinium, and their order, may be quite different, or they may vanish.", "The magnetic order is undecided, since the lowest states are too close to rank with confidence.", "The gap depends on the order: in r²SCAN+rVV10 and on the same k-points, another state, with opposed spins and no net moment, has a gap that is 0.06 eV wider."]}, "run_times": {"this_calculation": ["r²SCAN+rVV10 single point, 14 runs (spin-polarised): from 13 s to 45 s (both of those: 24 atoms, 30 k-points) on 16 vCPUs, summing to 6.4 min.", "r²SCAN+rVV10 single point (12 atoms, 63 k-points, spin-polarised): 25 s on 16 vCPUs (AMD EPYC).", "Together these used 1.8 vCPU-hours."]}}